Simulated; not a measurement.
{"formula": "CeCo3B2", "space_group": "P6/mmm", "property": "sound speeds, the Debye temperature, and rough estimates of the thermal conductivity", "method": {"name": "Christoffel's equation for sound, starting from the crystal as relaxed in r²SCAN+D4", "program": "dft", "run_in": "r²SCAN+D4", "by_quantity": ["Debye temperature, longitudinal speed of sound, transverse speed of sound: r²SCAN+D4, from the elastic constants"], "in_general": "The elastic constants, from strained cells in the ground state's own method, give the speeds and the Debye temperature. Cahill's model gives the conductivity of a glass, and Slack's formula a rough one for the crystal, with no scattering calculated and the anharmonicity guessed from Poisson's ratio. In our test on 51 measured crystals, with r²SCAN's elastic constants, Slack's was typically off by a factor of 2.6, either way. The ground state's own program gives the stresses. Our own scripts fit the elastic constants to them, and apply the published formulas."}, "values": {"longitudinal_sound_speed_of_a_polycrystal_in_km/s": 6.65, "shear_sound_speed_of_a_polycrystal_in_km/s": 3.87, "Debye_mean_of_the_sound_speeds_in_km/s": 4.28, "highest_sound_speed_in_any_direction_in_km/s": 6.81, "lowest_sound_speed_in_any_direction_in_km/s": 3.41, "acoustic_impedance_of_a_polycrystal_in_MRayl": 57.3, "Debye_temperature_from_the_elastic_constants_in_K": 576, "least_lattice_thermal_conductivity_at_300_K_by_Cahill's_model_in_W/(m_K)": 1.32, "lattice_thermal_conductivity_at_300_K_by_Slack's_formula_in_W/(m_K)": null}, "structure": {"cell": {"a": 5.107, "c": 2.888}, "sites": [["Ce", "1a", 0, 0, 0], ["Co", "3g", 0.5, 0, 0.5], ["B", "2c", "1/3", "2/3", 0]], "relaxed_in": "r²SCAN+D4", "starting_structure": "a measured one from the Crystallography Open Database"}, "notes_on_the_results": {"notes": ["Sound, from the elastic constants by the DFT code's r²SCAN+D4: in a polycrystal 6.65 km/s lengthwise and 3.87 in shear, from a bulk modulus of 209 GPa, a shear modulus of 129 GPa and a density of 8.62 g/cm³. Its acoustic impedance is 57.3 MRayl.", "The three waves' speeds in km/s are 6.72, 4.06 and 4.06 along a; 6.01, 4.06 and 4.06 along c. Over all directions they range from 3.41 to 6.81.", "Debye temperature: 576 K, from a mean speed of 4.28 km/s, which is over the single crystal's directions and weights the slowest waves most.", "Cahill's model gives 1.32 W/(m K) at 300 K for the conductivity that its lattice would have as a glass, which is roughly the least that it could have.", "In r²SCAN+D4 it is a metal, whose electrons carry and scatter heat, so Slack's estimate is left out.", "A scan of these strained cells with the program dftd4 found no sharp step in D4."]}, "run_times": {"this_calculation": ["r²SCAN+D4 relaxation in a fixed cell for the elastic constants, 7 runs (6 atoms, 3,887 k-points, spin-polarised, 3 steps): 81 s to 3.8 min each on 16 vCPUs (AMD EPYC), summing to 20 min.", "dftd4, D4 dispersion coefficients under strain (6 atoms): 1 s on 4 vCPUs (Intel Xeon).", "Together these used 5.2 vCPU-hours."]}}